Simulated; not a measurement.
{"formula": "Y2MnIr4P3", "space_group": "P-4m2", "property": "a calculation that gave no result", "of": {"calculation": "a search for hops in a learned potential", "settings": {"ion": "Y", "by": "vacancy"}}, "method": {"name": "a search for hops in a learned potential, for the crystal as relaxed in r²SCAN", "program": "UPET 0.3.1, and the DFT code"}, "notes": ["The remaining notes are on the crystal's structure and ground state.", "r²SCAN can give a metal moments that are too large, or that the real one lacks, and can choose the wrong order."], "structure": {"cell": {"a": 4.037, "c": 9.913}, "sites": [["Y", "2g", 0, 0.5, 0.2515], ["Mn", "1a", 0, 0, 0], ["Ir", "1c", 0.5, 0.5, 0.5], ["Ir", "1d", 0, 0, 0.5], ["Ir", "2g", 0, 0.5, 0.8668], ["P", "1b", 0.5, 0.5, 0], ["P", "2g", 0, 0.5, 0.6379]], "relaxed_in": "r²SCAN", "starting_structure": "a calculated one from the Alexandria database"}, "ground_state": {"method": "r²SCAN", "program": "dft", "energy_above_hull_meV_per_atom": 46, "magnetic_order": "antiferromagnetic"}, "notes_on_the_results": {"notes": ["No barrier is given for Y by vacancies, since the lowest path that was found between Y's own sites needs a hop of 4.04 Å, while Mn's lie 3.21 Å from them, so that a cycle of jumps through those, which isn't tried, may be lower. So DFT had no sound path to calculate. The search ran in the learned potential PET-OMat, in a supercell of 80 atoms that repeats every 11.4 Å, with the crystal's lattice held. The vacancy and its saddles were then relaxed again in a cell of 320 atoms (16.1 Å), whose energies are given. Energies are counted from the vacancy's lowest form. The lowest hops are one of 4.04 Å along a, with its saddle at 4.27 eV; another of 4.04 Å along a, at 4.44 eV. Of 5 candidate hops, 2 were followed to a saddle. As the potential relaxes them, without DFT, the hops that it followed to a saddle cross the crystal along a, or along a like direction in a separate row at 4.27 eV, which fails a check and may be far off. That figure doesn't count as a value. Every barrier, place, length and energy here, but the perfect crystal's, comes from structures that the learned potential relaxed and DFT didn't. Within one search, any second potential only recalculates the energies, with no atom moved, and its figures aren't given here."]}, "run_times": {"this_calculation": ["The learned potential PET-OMat, relaxations and nudged elastic bands for a vacancy's hops, then single points of the smaller cell in MACE-MPA-0 (79 atoms, at least 2 paths, minima and saddles relaxed again with 319 atoms): 2.3 min on 16 vCPUs (AMD EPYC)."]}}